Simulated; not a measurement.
{"material": "amorphous SiO₂/largely crystalline HfO₂ with an oxide layer of 50% Pa and 50% Ti, at 3.6×10¹⁴ cations/cm²", "family": "thinner and thicker dipole layers between amorphous silica and largely crystalline hafnia", "design": {"dopant": "Pa", "codopant": "Ti", "share": 50, "cations": 4}, "added_cations_1e14_per_cm2": {"Pa": 1.81, "Ti": 1.81}, "method": "Learned potentials made this structure. NEP89 quenched the two films, and PET-MAD relaxed them, and then, with every mass set to 25 u, melted the middle of the stack at 5000 K, held it at 3200 K for 4.5 ps, cooled it to 1400 K in 9 ps and then to 100 K, and relaxed it. r²SCAN at 500 eV (PAW, Γ point, dipole correction) then relaxed it for up to 12 steps, towards 0.12 eV/Å. Atoms tagged 0 stayed where the potentials put them, and those tagged 2 moved as one body. The undoped stacks' and crystalline oxides' values were calculated beforehand in the DFT code, with the same PAW files. A threshold shift is the vacuum step of a blank, which is the same stack with a layer of HfO₂, less this stack's. The blank's layer has as many cations as this one. What HSE06 adds to the blank is taken from a blank with eight. No cell was tested for whether bonds still join the silica to the hafnia.", "check_against_measurements": "At this dose the method failed its check. With La, Al and Y, mean shifts from the blank were 0.165 V off, where predicting no shift gives 0.166, though the three came out in the measured order. From the stack with no layer, which wasn't the check's zero, they were 0.05 V off. The measured values were interpolated or scaled from other doses, and the other elements and quantities are unchecked at this one. No measured shift was compared for Pa. Measured with Ti alone, in other stacks: about +0.25 V for 1 nm of its oxide (Maeng et al., Applied Physics Letters 96, 082905, 2010).", "limits": "There is no silicon channel, gate metal or fixed charge, and the layer was put at the interface by hand. The potentials have no explicit long-range electrostatics. PET-MAD's energies favour large dipoles more than r²SCAN's do, so it probably exaggerates differences between layers. The slab's free faces can set its gap. The melt's height is fixed by an assumed volume for each oxide, which the added thickness mostly repeats.", "note": "This is one small glass. Its step scatters from glass to glass by 0.6 to 1.2 V, depending on the layer, so only the mean of many is a prediction. A state's shares are as the DFT code divides it among the atoms, and another division would give other shares.", "zero_of_the_shifts": "The blank only adds HfO₂ to HfO₂, which should shift nothing, yet its vacuum step lies 0.21 ± 0.05 V from that of the stack with no layer, for an unknown cause. So the zero of these shifts is unsure by about that much, and those from the blank were mostly more negative than the measured ones. This layer's mean shift is negative from the blank and positive from the stack with no layer, so the calculation doesn't show which way it moves a threshold.", "threshold_shift_of_all_cells_V": {"mean": -0.113, "standard_error": 0.058, "cells": 128, "mean_from_the_stack_with_no_layer": 0.1}, "r2SCAN": {"vacuum_step_hafnia_less_silica_eV": -1.859, "slab_gap_eV": 2.745, "highest_filled_state_shares": {"Si": 0.01, "O": 0.93, "Hf": 0.02, "Ti": 0.01, "Pa": 0.03}, "lowest_empty_state_shares": {"Si": 0.0, "O": 0.1, "Hf": 0.01, "Ti": 0.0, "Pa": 0.89}, "threshold_shift_V": 0.599, "largest_force_left_eV_per_angstrom": 0.093, "dopants": {"Pa": {"effective_coordination_number": 5.1, "oxygen_bond_angstrom": 2.187, "share_of_its_oxygens_on_Si": 0.0, "share_of_its_oxygens_on_Hf": 1.0}, "Ti": {"effective_coordination_number": 4.25, "oxygen_bond_angstrom": 1.851, "share_of_its_oxygens_on_Si": 0.44, "share_of_its_oxygens_on_Hf": 0.67}}, "Si_O_Si_bridges": 40, "oxygens_on_one_Si": 16, "O_O_bonds": 0}, "structure_from_the_learned_potentials": {"cell_angstrom": [10.5, 10.5, 28.0], "elements": "Si O Si O O O O O O Si O O O O Si Si O Si O Si O O O O Si O Si Si O O Si O O Si Si Si O O O Si O Si O O O Si Si Si Si O O O O O O O O O O O Si Si O O Si O O Si O O O O O O O Hf Hf O O Hf O O O Hf O O Hf O Hf O O Hf O Hf O O Hf Hf O O Hf O O Hf O O O O Hf Hf Hf O O O O O Hf O Hf O O O O O O O O Hf Hf O O O Hf Hf Hf O O O O O O Hf Hf O O O O Ti O O Pa O O Ti Pa O O", "tags": "0001010000110101000111100111100111110110010100100001100100011101111000111121211111212121212121111122121121212222111221222221121112212212122212221111111111111", "positions_angstrom": [[9.522, 5.212, 6.577], [1.116, 10.161, 7.787], [8.882, 2.516, 6.57], [2.561, 9.385, 11.745], [2.77, 6.05, 5.744], [4.415, 4.596, 15.691], [8.828, 3.955, 5.793], [6.67, 3.954, 9.143], [2.35, 8.626, 5.862], [1.227, 9.735, 6.198], [0.692, 10.258, 17.263], [0.063, 5.508, 12.537], [7.623, 1.512, 6.303], [4.367, 8.058, 10.43], [9.323, 7.994, 6.516], [3.347, 4.379, 9.335], [2.025, 3.406, 5.482], [4.542, 7.228, 9.027], [2.175, 1.933, 7.533], [3.089, 0.344, 11.24], [8.865, 1.499, 10.469], [0.756, 1.81, 9.647], [2.294, 1.679, 11.75], [5.944, 7.46, 8.209], [6.15, 8.318, 6.829], [4.549, 0.467, 11.896], [0.787, 6.854, 12.008], [9.666, 8.02, 9.618], [2.898, 0.352, 9.611], [8.635, 5.38, 7.944], [1.447, 2.0, 6.075], [8.181, 7.637, 10.225], [6.387, 2.281, 10.949], [7.709, 8.496, 11.553], [8.993, 2.762, 11.45], [1.326, 2.677, 10.912], [1.71, 0.561, 5.355], [4.244, 3.069, 9.615], [2.363, 9.549, 15.371], [3.375, 7.465, 6.313], [9.518, 6.581, 5.734], [5.596, 4.304, 14.633], [7.717, 8.217, 6.409], [4.257, 5.701, 9.596], [3.365, 7.484, 7.938], [2.111, 4.739, 6.458], [3.369, 7.965, 11.74], [8.258, 4.146, 8.92], [6.875, 0.624, 7.469], [3.033, 4.495, 7.754], [9.944, 7.774, 8.023], [7.398, 9.987, 10.934], [0.06, 2.913, 11.901], [5.924, 9.937, 6.921], [8.842, 2.826, 8.168], [9.834, 9.614, 9.934], [4.935, 7.755, 5.857], [0.576, 4.932, 6.956], [10.242, 9.147, 5.828], [2.346, 6.717, 11.587], [8.527, 0.071, 9.892], [5.794, 2.689, 9.541], [5.98, 1.523, 8.461], [0.198, 7.258, 10.561], [2.188, 0.014, 16.645], [8.784, 4.081, 10.479], [6.388, 7.989, 12.31], [1.67, 0.915, 8.685], [10.326, 1.927, 6.198], [8.086, 10.448, 8.314], [2.046, 4.032, 10.303], [3.868, 7.652, 13.294], [5.19, 1.092, 19.021], [8.909, 8.568, 12.636], [1.595, 4.755, 22.641], [3.46, 1.959, 18.31], [8.6, 6.2, 21.111], [9.168, 6.288, 14.924], [1.68, 8.44, 18.819], [6.921, 7.468, 18.414], [3.215, 7.06, 16.909], [10.01, 2.168, 16.992], [6.844, 2.365, 20.635], [8.298, 1.917, 14.909], [1.589, 2.312, 22.578], [4.989, 6.511, 18.916], [3.344, 3.608, 22.217], [7.342, 1.161, 16.779], [6.845, 3.615, 22.221], [2.546, 3.864, 17.914], [5.098, 10.006, 22.637], [4.08, 5.094, 17.518], [10.342, 7.607, 20.62], [3.66, 8.286, 18.482], [9.124, 10.472, 15.261], [1.402, 5.851, 19.035], [9.332, 0.242, 17.403], [6.596, 9.716, 16.011], [6.848, 10.334, 20.824], [8.601, 10.012, 22.635], [6.837, 2.28, 18.509], [3.348, 5.079, 20.825], [9.487, 3.639, 14.91], [8.25, 4.911, 16.415], [10.345, 10.334, 20.814], [5.111, 3.454, 18.131], [3.343, 2.358, 20.63], [0.424, 7.865, 16.026], [5.098, 0.949, 21.115], [10.348, 8.861, 22.203], [1.596, 0.946, 21.103], [10.337, 2.361, 20.624], [5.639, 8.897, 17.771], [8.256, 8.931, 17.48], [8.695, 6.572, 18.965], [8.596, 2.319, 22.587], [5.098, 6.197, 21.114], [1.545, 1.692, 19.018], [3.35, 8.86, 22.208], [6.858, 7.613, 20.629], [3.352, 7.606, 20.625], [3.35, 10.33, 20.817], [5.092, 4.758, 22.645], [5.066, 8.832, 15.16], [6.819, 6.162, 16.947], [1.598, 7.564, 22.573], [8.102, 3.767, 18.06], [5.913, 1.604, 12.694], [9.447, 8.362, 14.533], [8.608, 7.569, 22.586], [6.847, 5.085, 20.832], [2.636, 1.564, 16.489], [8.596, 0.953, 21.109], [1.597, 6.192, 21.107], [2.256, 7.604, 15.005], [5.091, 2.315, 22.591], [8.505, 1.064, 19.05], [5.103, 7.565, 22.584], [8.598, 4.763, 22.642], [10.347, 5.079, 20.821], [10.195, 5.105, 17.186], [6.853, 8.862, 22.213], [10.344, 3.609, 22.213], [1.599, 10.006, 22.628], [6.944, 3.617, 15.378], [6.663, 0.712, 14.37], [0.781, 7.817, 13.396], [10.486, 5.112, 14.316], [6.01, 5.786, 14.102], [1.564, 5.636, 14.933], [0.369, 3.441, 18.362], [5.183, 3.232, 13.507], [8.152, 2.364, 12.845], [5.758, 7.601, 13.964], [0.165, 7.294, 18.175], [3.291, 10.178, 17.843], [7.437, 8.289, 14.873]]}, "structure_after_r2SCAN": {"cell_angstrom": [10.5, 10.5, 28.0], "elements": "Si O Si O O O O O O Si O O O O Si Si O Si O Si O O O O Si O Si Si O O Si O O Si Si Si O O O Si O Si O O O Si Si Si Si O O O O O O O O O O O Si Si O O Si O O Si O O O O O O O Hf Hf O O Hf O O O Hf O O Hf O Hf O O Hf O Hf O O Hf Hf O O Hf O O Hf O O O O Hf Hf Hf O O O O O Hf O Hf O O O O O O O O Hf Hf O O O Hf Hf Hf O O O O O O Hf Hf O O O O Ti O O Pa O O Ti Pa O O", "tags": "0001010000110101000111100111100111110110010100100001100100011101111000111121211111212121212121111122121121212222111221222221121112212212122212221111111111111", "positions_angstrom": [[9.522, 5.212, 6.577], [1.116, 10.161, 7.787], [8.882, 2.516, 6.57], [2.666, 9.401, 11.741], [2.77, 6.05, 5.744], [4.647, 4.724, 15.774], [8.828, 3.955, 5.793], [6.67, 3.954, 9.143], [2.35, 8.626, 5.862], [1.227, 9.735, 6.198], [1.047, 10.441, 16.89], [0.207, 5.59, 12.338], [7.623, 1.512, 6.303], [4.482, 8.13, 10.377], [9.323, 7.994, 6.516], [3.363, 4.389, 9.329], [2.025, 3.406, 5.482], [4.542, 7.228, 9.027], [2.175, 1.933, 7.533], [3.142, 0.382, 11.239], [8.878, 1.528, 10.461], [0.769, 1.825, 9.646], [2.318, 1.697, 11.752], [5.944, 7.46, 8.209], [6.15, 8.318, 6.829], [4.596, 0.531, 11.906], [0.961, 6.939, 11.867], [9.761, 8.086, 9.585], [2.91, 0.373, 9.615], [8.635, 5.38, 7.944], [1.447, 2.0, 6.075], [8.308, 7.623, 10.175], [6.403, 2.3, 10.954], [7.83, 8.477, 11.486], [9.037, 2.805, 11.416], [1.362, 2.694, 10.896], [1.71, 0.561, 5.355], [4.253, 3.076, 9.613], [2.665, 9.671, 15.003], [3.375, 7.465, 6.313], [9.518, 6.581, 5.734], [5.807, 4.318, 14.732], [7.717, 8.217, 6.409], [4.269, 5.713, 9.604], [3.365, 7.484, 7.938], [2.111, 4.739, 6.458], [3.516, 8.011, 11.683], [8.258, 4.146, 8.92], [6.875, 0.624, 7.469], [3.033, 4.495, 7.754], [9.944, 7.774, 8.023], [7.457, 9.97, 10.922], [0.098, 2.946, 11.881], [5.924, 9.937, 6.921], [8.842, 2.826, 8.168], [9.885, 9.679, 9.908], [4.935, 7.755, 5.857], [0.576, 4.932, 6.956], [10.242, 9.147, 5.828], [2.52, 6.747, 11.506], [8.555, 0.1, 9.876], [5.8, 2.688, 9.543], [5.98, 1.523, 8.461], [0.402, 7.384, 10.437], [2.548, 0.135, 16.276], [8.809, 4.117, 10.464], [6.54, 7.876, 12.212], [1.67, 0.915, 8.685], [10.326, 1.927, 6.198], [8.086, 10.448, 8.314], [2.068, 4.053, 10.302], [4.07, 7.661, 13.197], [5.64, 1.121, 18.718], [9.074, 8.56, 12.513], [2.102, 4.817, 22.328], [3.851, 1.947, 18.043], [9.107, 6.262, 20.798], [9.526, 6.382, 14.89], [2.02, 8.634, 18.507], [7.346, 7.508, 18.145], [3.488, 7.19, 16.663], [10.126, 2.13, 16.418], [7.35, 2.426, 20.322], [8.558, 2.002, 14.809], [2.096, 2.374, 22.266], [5.388, 6.544, 18.637], [3.851, 3.67, 21.905], [7.636, 1.145, 16.635], [7.352, 3.676, 21.909], [2.698, 3.736, 17.832], [5.605, 10.068, 22.325], [4.123, 5.158, 17.589], [10.849, 7.669, 20.307], [4.024, 8.381, 18.213], [9.341, 10.457, 14.994], [2.266, 6.088, 18.701], [9.65, 0.185, 17.079], [6.829, 9.741, 15.798], [7.355, 10.396, 20.512], [9.108, 10.074, 22.323], [7.174, 2.412, 18.212], [3.855, 5.14, 20.513], [9.654, 3.821, 14.681], [8.683, 4.966, 16.275], [10.852, 10.396, 20.501], [5.378, 3.544, 18.024], [3.85, 2.419, 20.317], [0.76, 7.995, 15.871], [5.605, 1.011, 20.803], [10.855, 8.923, 21.891], [2.103, 1.008, 20.79], [10.844, 2.423, 20.311], [6.0, 8.943, 17.621], [8.603, 8.93, 17.201], [9.173, 6.637, 18.659], [9.103, 2.381, 22.274], [5.605, 6.259, 20.801], [1.963, 1.521, 18.744], [3.856, 8.922, 21.895], [7.365, 7.674, 20.316], [3.859, 7.668, 20.312], [3.857, 10.392, 20.504], [5.599, 4.82, 22.333], [5.288, 8.794, 15.052], [7.275, 6.239, 16.687], [2.105, 7.626, 22.26], [8.604, 3.804, 17.944], [5.983, 1.638, 12.714], [9.688, 8.428, 14.377], [9.115, 7.63, 22.273], [7.354, 5.147, 20.519], [2.993, 1.693, 16.183], [9.103, 1.015, 20.796], [2.104, 6.254, 20.794], [2.6, 7.688, 14.799], [5.598, 2.377, 22.278], [9.122, 1.246, 18.724], [5.61, 7.627, 22.271], [9.104, 4.825, 22.33], [10.854, 5.141, 20.509], [10.711, 4.997, 17.095], [7.36, 8.924, 21.901], [10.85, 3.67, 21.901], [2.106, 10.068, 22.316], [7.182, 3.633, 15.474], [6.861, 0.728, 14.296], [0.957, 7.871, 13.26], [10.767, 5.22, 14.107], [6.256, 5.724, 14.048], [1.867, 5.727, 14.698], [0.584, 3.111, 18.045], [5.321, 3.212, 13.666], [8.21, 2.441, 12.808], [6.016, 7.534, 13.899], [0.7, 7.254, 17.887], [3.696, 10.253, 17.434], [7.652, 8.285, 14.694]]}, "run_times": ["melt and quench of 2 cells with the learned potential PET-MAD, 64 runs (157 atoms): 2,881 to 5,072 s each on 4 vCPUs (AMD EPYC, Intel Xeon).", "r²SCAN relaxation, 128 runs (157 atoms): 194 to 1,286 s each on 16 vCPUs (AMD EPYC, Intel Xeon).", "HSE06 single point, 4 runs (157 atoms): 409 to 692 s each on 16 vCPUs (AMD EPYC)."]}